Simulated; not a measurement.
{"formula": "Zr2Cu2In", "space_group": "P4/mbm", "property": "relaxed structure and formation energy", "method": {"name": "r²SCAN", "program": "dft", "known_error": "On alloys and other crystals with few anions or none in our tests, it missed measured formation enthalpies by 0.05 eV per atom and volumes by 1.5% on average. Its competing phases and elements may have used any of our builds. Put on one zero, their energies agreed within 0.13 meV per atom in nine of ten, but about one magnetic run in fifty ended in another state."}, "notes": ["A learned potential took the relaxation's first steps, and DFT finished it. No distortion of lower symmetry was looked for, except any that an order of spins or orbitals brings, so the crystal may be unstable against one.", "The hull is built from a list of measured and predicted phases of these elements, in the same method. Most of those were relaxed by a learned potential and then loosely by DFT, which in a few left the potential's cell as it was.", "In our tests the cohesive energies of 22 transition metals missed by 0.4 eV per atom on average, and a compound carries its elements' errors in proportion.", "The states at the Fermi level are averaged over about 0.1 eV.", "The formation energy is relative to ω-Zr (lower in r²SCAN than its usual form), fcc Cu and tetragonal In."], "structure": {"cell": {"a": 7.119, "c": 3.543}, "sites": [["Zr", "4g", 0.1709, 0.6709, 0], ["Cu", "4h", 0.3773, 0.8773, 0.5], ["In", "2b", 0, 0, 0.5]], "relaxed_in": "r²SCAN", "before_relaxation": {"source": "a calculated one from the Alexandria database", "space_group": "P4/mbm", "cell": {"a": 7.19, "c": 3.552}, "sites": [["Zr", "4g", 0.1707, 0.6707, 0], ["Cu", "4h", 0.3772, 0.8772, 0.5], ["In", "2b", 0, 0, 0.5]]}}, "values": {"formation_energy_eV_per_atom": -0.323, "energy_above_hull_meV_per_atom": 22, "cohesive_energy_eV_per_atom": 4.64, "band_gap_eV": 0.0, "states_at_fermi_level_per_eV_per_atom": 0.63, "unenhanced_sommerfeld_coefficient_mJ_per_K2_per_mol_of_atoms": 1.48, "density_g_per_cm3": 7.85, "volume_Å3_per_atom": 17.96, "magnetic_order": "none", "dimensions_of_bonding": 3, "is_polar": false, "nearest_neighbours_Å": {"Cu–Cu": 2.47, "Zr–Cu": 2.73, "Cu–In": 2.82}, "neighbours": {"Zr": "6 Cu (2 at 2.73 and 4 at 2.76 Å), 4 In at 3.18 Å and 3 Zr (1 at 3.44 and 2 at 3.54 Å)", "Cu": "1 Cu at 2.47 Å, 6 Zr (2 at 2.73 and 4 at 2.76 Å) and 2 In at 2.82 Å", "In": "4 Cu at 2.82 Å, 8 Zr at 3.18 Å and 2 In at 3.54 Å"}, "lowest_mixture_of_other_formulas": [{"formula": "Zr3Cu8", "space_group": "Pnma", "share_of_atoms": 0.55, "formation_energy_eV_per_atom": -0.181, "structure_is_from": "the Materials Project"}, {"formula": "ZrIn", "space_group": "P4/mmm", "share_of_atoms": 0.25, "formation_energy_eV_per_atom": -0.434, "structure_is_from": "the Materials Project"}, {"formula": "Zr5In3", "space_group": "I4/mcm", "share_of_atoms": 0.2, "formation_energy_eV_per_atom": -0.375, "structure_is_by_analogy": true}], "energy_above_that_mixture_meV_per_atom": -40}, "notes_on_the_results": {"notes": ["The crystal lies 22 meV per atom above another structure of this formula, one from OQMD in space group P4_2/mnm. That structure has a formation energy of −0.344 eV per atom and 17.8 Å³ per atom, and is listed with 20 atoms in its primitive cell. On its own mesh of k-points, that structure's gap is zero in r²SCAN.", "No lower state came from starting with parallel or opposed spins."]}, "run_times": {"relaxation_and_ground_state": ["The learned potential PET-MAD, first guess at the structure, which DFT may not use (10 atoms): 13 s on 4 vCPUs (AMD EPYC).", "r²SCAN single point, 9 runs (10 atoms): from 10 s (180 k-points, light settings) to 73 s (180 k-points, spin-polarised, light settings) on 4 vCPUs (Intel Xeon), summing to 3.7 min.", "r²SCAN single point, 3 runs (20 atoms, 96 k-points, spin-polarised, light settings): 6 to 31 s each on 16 vCPUs, summing to 44 s.", "r²SCAN relaxation (10 atoms, 216 k-points, 6 steps): 40 s on 4 vCPUs (Intel Xeon).", "r²SCAN single point with band energies (10 atoms, 252 k-points, bands at 148 k-points): 10 s on 16 vCPUs (Intel Xeon).", "Together these used 33 vCPU-minutes."]}}